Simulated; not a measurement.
{"formula": "(NH3OH)3PO4", "space_group": "R3c", "property": "spin–orbit splittings at the band edges", "method": {"name": "r²SCAN with spin–orbit coupling", "program": "dft", "known_error": "In our tests on 11 semiconductors with no atom heavier than tellurium, r²SCAN's split-off energies were typically 5% under the measured ones (in Carrier and Wei, arXiv:cond-mat/0403409), while its gaps are usually too narrow, and its spin splittings have had only one test against measurement (Sakano et al., arXiv:1205.3005)."}, "notes": ["The bands, and so the gap, were made self-consistent with spin–orbit coupling, with no atom moved.", "Coordinates of k are in the reciprocal axes of the conventional cell.", "The remaining notes are on the crystal's structure and ground state.", "In a crystal of molecules, the gap in r²SCAN+rVV10 was typically 35 to 45% narrower than by G₀W₀ in our tests."], "structure": {"cell": {"a": 10.578, "c": 10.915}, "sites": [["N", "18b", 0.0668, 0.5188, 0], ["H", "18b", 0.0555, 0.2643, 0.4057], ["H", "18b", 0.0619, 0.1705, 0.2818], ["H", "18b", 0.1464, 0.4575, 0.6064], ["H", "18b", 0.1542, 0.3612, 0.2798], ["P", "6a", 0, 0, 0.0766], ["O", "6a", 0, 0, 0.2181], ["O", "18b", 0.0267, 0.2735, 0.8795], ["O", "18b", 0.1578, 0.0637, 0.5286]], "relaxed_in": "r²SCAN+rVV10", "starting_structure": "a calculated one from the Materials Cloud three-dimensional crystals database, as copied in the data set Massive Atomic Diversity"}, "values": {"r²SCAN_gap_without_the_coupling_eV": 5.91, "r²SCAN_gap_with_the_coupling_eV": 5.91, "valence_top_at": "zone-boundary point k = (0.5, 0.5, 0)", "conduction_bottom_at": "Γ", "valence_spin_splitting_meV": 0, "valence_spin_splitting_coefficient_α_eV_Å": "under 0.05", "conduction_spin_splitting_meV": 0, "conduction_spin_splitting_coefficient_α_eV_Å": "under 0.05"}, "ground_state": {"method": "r²SCAN+rVV10", "program": "dft", "energy_above_hull_meV_per_atom": 241, "magnetic_order": "none"}, "notes_on_the_results": {"notes": ["Without the coupling, neither edge is a threefold level that lies clear of the other bands, so no split-off energy is given.", "Spins at the valence edge: the band's two branches lie within 1 meV of each other. Near the zone-boundary point k = (0.5, 0.5, 0) they have no splitting that is linear in k, or one with a coefficient under 0.05 eV Å. The fit gives about 0.012, which is too small to be resolved here.", "Spins at the conduction edge: the band's two branches lie within 1 meV of each other. Near Γ they have no splitting that is linear in k, or one with a coefficient under 0.05 eV Å."]}, "run_times": {"this_property": ["r²SCAN single point (46 atoms, 54 k-points): 29 s on 4 vCPUs (Intel Xeon).", "r²SCAN single point (46 atoms, 128 k-points): 13 s on 16 vCPUs (Intel Xeon).", "r²SCAN single point with band energies, 2 runs (46 atoms, 54 k-points): 14 s (bands at 8 k-points) and 19 s (bands at 28 k-points) on 16 vCPUs (Intel Xeon).", "r²SCAN+SOC single point with band energies (46 atoms, 54 k-points, with a search for the band edges over many further k-points): 79 s on 16 vCPUs (Intel Xeon).", "Together these used 35 vCPU-minutes."]}}